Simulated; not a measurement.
{"title": "The binding of Si–H pairs in Ru", "host": {"structure": "hexagonal close-packed", "space_group": "P6_3/mmc (194)", "sites_in_the_supercell": 96, "its_shortest_side_Å": 10.8}, "method": "Plane-wave PAW DFT in VASP 6.6.1, at 0 K and with no zero-point energy, in one periodic supercell of the ideal crystal. The learned potential PET-MAD proposed starts, and r²SCAN relaxed them. PBEsol and RPBE are single points on those structures, scaled to each one's own volume, and might themselves prefer others. All three share r²SCAN's corrections for a denser k-mesh and for elastic images. Relaxations were at a fixed lattice, at 420 eV on a 3×3×2 shifted mesh. The pairs' began shaken, and any symmetry that they nearly ended with was then made exact. The guests' values are from final single points at 500 eV, on a 4×4×4 shifted mesh, with Gaussian smearing of 0.2 eV extrapolated to none. The denser mesh is 6×6×6 shifted, with r²SCAN's density held, so VASP warns of its stress and forces, which aren't used. The ratios of the host's axes are r²SCAN's in our DFT code, another code. The potential relaxed 35 placings of the pair, and r²SCAN 4 of those: the nearest few, and the potential's lowest. So a lower form, or a bound one further apart, can have been missed. Sites are compared without the correction for images, with a replaced atom going to the bulk. No run with a guest had spin.", "definitions": "A binding energy is the total energy of the two lone guests' cells, less that of the pair's cell and the perfect one, so it's positive where they attract. It's corrected for each cell's elastic energy with its periodic images, by point dipoles in an anisotropic continuum, from r²SCAN's stresses and stiffness in all three methods. Each guest is on the site that r²SCAN found lowest for it alone, of those listed as tried, and may shift in a pair. Only the lowest place of each sort is given, and another, such as a second kind of void, can lie within 0.03 eV. The host lacks only the atoms that the guests replace. No further vacancy, antisite or third guest takes part, and nothing precipitates, though any of those may lie far lower. Spins are collinear, with no spin–orbit coupling. A relaxation volume is that by which the free crystal would swell, and a moment is that in the atom's own sphere. A guest's neighbours are the host's atoms up to 0.35 Å beyond its nearest. A lone guest's offset of under 0.1 Å from its site may only be left from a shaken start.", "lab_check": "Pairs of a substitutional and an interstitial guest missed our mark against measurements. For O with Ti, V and Ta in Nb, r²SCAN binds too weakly by 0.19, 0.14 and 0.24 eV (27, 25 and 80%), so its mean error is 37% of their mean binding, where the mark was 30%. The signs and the order are right. Those measurements (Lauf and Altstetter, Acta Metall. 27, 1979) rest on a model of trapping in alloys of a few per cent. No other host, and no interstitial but O, was checked.", "known_errors": "The cell's size is probably the largest error. Going from 108 to 256 atoms moved r²SCAN's binding energy of the closest pair by 0.004 eV (2%) for Al–Al in Cu and 0.005 (10%) for Cu–Cu in Al, but by 0.08 (48%) for Ti–O in Al, whose greatest fell by 0.06 (60%). So one of under about 0.1 eV may be the cell's, even where the methods agree. Relaxing at the coarser settings can leave 0.02 eV, which is 20% of a weak binding of 0.1 eV. In five cases, denser meshes moved r²SCAN's by up to 0.024 eV (at most 14% of a case's largest), and the other two methods', with the shared correction, by up to 0.04 (at most 42%). In two, a higher cutoff with harder datasets moved them by up to 0.008 eV (5%). Those tests moved a lone guest's relaxation volume by up to 1.3 Å³ (20%). A harder search with the same potential, from another seed, found no lower pair in 6 of 6 cases. All these tests were in Al or Cu, but for one of the self-consistent mesh in Mo. Halving the smearing moves a binding energy by 0.005 eV on average (5% of a weak one), and by up to 0.025. No second code has repeated these values.", "host's_volume_per_atom_Å³": {"r²SCAN": 13.56, "PBEsol": 13.33, "RPBE": 13.97}, "lone_guests_in_r²SCAN": {"Si": {"site": "in place of Ru", "neighbours_Å": "6 Ru at 2.64, 6 Ru at 2.72", "off_its_site_Å": 0.0, "Bader_charge": 0.34, "relaxation_volume_Å³": -1.0, "principal_elastic_dipoles_eV": [-2.7, -2.7, -0.5]}, "H": {"site": "between the sites", "other_sites_tried_eV_above_it": {"off-centre in a vacancy of Ru": 2.34}, "neighbours_Å": "6 Ru at 1.93", "Bader_charge": -0.2, "relaxation_volume_Å³": 2.2, "principal_elastic_dipoles_eV": [4.6, 4.6, 4.8]}}, "pairs": [{"distance_Å": 2.14, "binding_energy_eV": {"r²SCAN": -0.243, "PBEsol": -0.225, "RPBE": -0.219}, "of_which_the_corrections_eV": {"for_images": -0.002, "to_the_densest_mesh": -0.003}, "r²SCAN": {"shared_neighbours": 4, "change_in_relaxation_volume_Å³": 0.1, "host's_largest_move_Å": 0.06, "Si": {"neighbours_Å": "1 Ru at 2.54, 2 Ru at 2.61, 1 Ru at 2.62, 2 Ru at 2.63, 2 Ru at 2.72, 2 Ru at 2.75, 2 Ru at 2.87", "off_its_site_Å": 0.15, "Bader_charge": 0.42}, "H": {"neighbours_Å": "1 Ru at 1.85, 2 Ru at 1.91, 2 Ru at 1.95", "Bader_charge": -0.22}}}, {"distance_Å": 3.3, "binding_energy_eV": {"r²SCAN": 0.042, "PBEsol": 0.039, "RPBE": 0.037}, "of_which_the_corrections_eV": {"for_images": -0.003, "to_the_densest_mesh": -0.006}, "r²SCAN": {"shared_neighbours": 3, "change_in_relaxation_volume_Å³": -0.1, "host's_largest_move_Å": 0.05, "Si": {"neighbours_Å": "5 Ru at 2.64, 1 Ru at 2.65, 2 Ru at 2.71, 4 Ru at 2.72", "off_its_site_Å": 0.01, "Bader_charge": 0.34}, "H": {"neighbours_Å": "3 Ru at 1.93, 3 Ru at 1.94", "Bader_charge": -0.2}}}, {"distance_Å": 3.55, "binding_energy_eV": {"r²SCAN": 0.014, "PBEsol": 0.013, "RPBE": 0.013}, "of_which_the_corrections_eV": {"for_images": -0.002, "to_the_densest_mesh": -0.004}, "r²SCAN": {"shared_neighbours": 2, "change_in_relaxation_volume_Å³": -0.1, "host's_largest_move_Å": 0.04, "Si": {"neighbours_Å": "2 Ru at 2.63, 4 Ru at 2.64, 4 Ru at 2.72, 2 Ru at 2.73", "off_its_site_Å": 0.01, "Bader_charge": 0.35}, "H": {"neighbours_Å": "2 Ru at 1.92, 2 Ru at 1.93, 2 Ru at 1.94", "Bader_charge": -0.2}}}, {"distance_Å": 4.46, "binding_energy_eV": {"r²SCAN": 0.006, "PBEsol": 0.003, "RPBE": 0.004}, "of_which_the_corrections_eV": {"for_images": -0.002, "to_the_densest_mesh": -0.006}, "r²SCAN": {"shared_neighbours": 1, "change_in_relaxation_volume_Å³": -0.1, "host's_largest_move_Å": 0.05, "Si": {"neighbours_Å": "1 Ru at 2.60, 2 Ru at 2.63, 1 Ru at 2.64, 2 Ru at 2.65, 2 Ru at 2.71, 2 Ru at 2.72, 2 Ru at 2.73", "off_its_site_Å": 0.01, "Bader_charge": 0.35}, "H": {"neighbours_Å": "1 Ru at 1.92, 2 Ru at 1.93, 2 Ru at 1.94, 1 Ru at 1.95", "Bader_charge": -0.2}}}], "greatest_binding_energy_of_these_eV": {"r²SCAN": 0.042, "PBEsol": 0.039, "RPBE": 0.037}, "the_methods'_agreement": {"the_closest_form": "repels in r²SCAN, PBEsol and RPBE", "each_method's_lowest_form": "attracts in r²SCAN, PBEsol and RPBE", "methods_that_prefer_another_form_than_r²SCAN's_by_over_0.02_eV": "none"}, "pairing_constant": {"about": "The number of pairs over the product of the lone guests' numbers, all three counted per host atom, in a dilute solution at equilibrium. It's summed over the listed forms that bind, each by its number of orientations, and has no vibrational or magnetic entropy, so it's good only to an order of magnitude at best. It's less sure where a lone guest rattles on its site, as F does in Cu, whose 24 orientations could as well count as one. The guests may not move fast enough to reach it.", "log10_at_100_°C": {"r²SCAN": 1.6, "PBEsol": 1.6, "RPBE": 1.5}, "log10_at_400_°C": {"r²SCAN": 1.4, "PBEsol": 1.4, "RPBE": 1.4}}, "atoms_near_r²SCAN's_lowest_pair_Å": "Si 0.00 0.00 0.00; H 0.00 3.13 1.06; Ru 0.00 4.73 -0.02; Ru -1.39 2.34 -0.02; Ru 1.39 2.34 -0.02; Ru 0.00 1.53 2.16; Ru -1.38 3.93 2.16; Ru 1.38 3.93 2.16; Ru 1.35 -0.77 -2.13; Ru -1.35 -0.77 -2.13; Ru 1.35 -0.77 2.14; Ru 0.00 1.56 -2.14; Ru -1.35 -0.77 2.14; Ru 1.35 -2.35 0.01; Ru -1.35 -2.35 0.01; Ru 2.72 0.02 0.00; Ru -2.72 0.02 0.00; Ru -2.72 4.70 0.00; Ru 2.71 4.70 0.00; Ru 2.72 1.57 2.15; Ru -2.72 1.57 2.15; Ru 0.00 6.27 2.14", "run_times": ["a reference's energy against its size, by r²SCAN in VASP (2 atoms): 155 s on 32 vCPUs (AMD EPYC).", "a reference's energy against its size, by PBEsol in VASP (2 atoms): 89 s on 32 vCPUs (AMD EPYC).", "a reference's energy against its size, by RPBE in VASP (2 atoms): 108 s on 32 vCPUs (AMD EPYC).", "a relaxation by r²SCAN at the quick settings, in VASP, 11 runs (96 to 97 atoms): 1,445 to 6,456 s each on 32 vCPUs (AMD EPYC, Intel Xeon).", "the strained host, for its stiffness, by r²SCAN in VASP, 6 runs (2 atoms): 556 to 1,048 s each on 32 vCPUs (AMD EPYC).", "tests of the perfect cell for a distortion and a moment, by r²SCAN in VASP (96 atoms): 9,716 s on 32 vCPUs (AMD EPYC).", "a single point by r²SCAN at the final settings, and on a denser mesh with its density held, in VASP, 9 runs (96 to 97 atoms): 2,837 to 16,243 s each on 32 vCPUs (AMD EPYC, Intel Xeon).", "a search with the learned potential PET-MAD, 6 runs: 27 to 174 s each on 8 vCPUs (AMD EPYC, Intel Xeon).", "a single point by PBEsol at the final settings, in VASP, 7 runs (96 to 97 atoms): 826 to 3,141 s each on 32 vCPUs (AMD EPYC).", "a single point by RPBE at the final settings, in VASP, 7 runs (96 to 97 atoms): 623 to 3,177 s each on 32 vCPUs (AMD EPYC, Intel Xeon)."]}